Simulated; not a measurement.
{"formula": "RuSe2", "space_group": "Pa-3", "property": "the gap in a hybrid whose share of exact exchange follows the crystal's screening", "method": {"name": "a dielectric-dependent hybrid, starting from the crystal as relaxed in r²SCAN", "program": "dft", "run_in": "DD-r²SCANH with spin–orbit coupling", "in_general": "DD-r²SCANH is r²SCAN with a share 1/ε∞ of exact exchange at every range. Elements beyond Ni bring spin–orbit coupling, except beside some lanthanides. Zero-point motion, narrowing wide gaps by up to 1 eV, is omitted. Allowing for both, over 39 solids (Riemelmoser et al., 2026, Nat. Commun. 17, 8323) its mean error was 0.1 eV for gaps under 4.5 eV and 0.4 above. HSE06 rivals it only below 2 eV. The DFT code gives the permittivity and the levels, and our own scripts find the band edges among them.", "caveats": ["This hybrid has no fitted number, but its authors chose r²SCAN as its base by agreement with measured band gaps, and this crystal may have been among those compared."]}, "notes": ["The DFT code calculated the crystal as relaxed in r²SCAN, with no atom moved, in the dielectric-dependent hybrid DD-r²SCANH, which here is r²SCAN with 6.1% exact exchange at every range.", "That share is the inverse of the electronic permittivity, which by perturbation theory in r²SCAN is 16.4."], "structure": {"cell": {"a": 5.971}, "sites": [["Ru", "4a", 0, 0, 0], ["Se", "8c", 0.3803, 0.3803, 0.3803]], "relaxed_in": "r²SCAN", "starting_structure": "a measured one from the Crystallography Open Database"}, "values": {"band_gap_by_DD-r²SCANH_in_eV": 0.85, "excess_of_the_least_direct_gap_over_the_band_gap_by_DD-r²SCANH_in_eV": 0.21, "electronic_permittivity_by_r²SCAN": 16.37}, "notes_on_the_results": {"notes": ["Band gap in DD-r²SCANH, with spin–orbit coupling: 0.85 eV, indirect, from a point near k = (0.42, 0, 0) to Γ. The least direct gap is 1.06 eV, at Γ. Without the coupling the band gap is 0.86 eV. Here k is in the reciprocal axes of the conventional cell."]}, "run_times": {"this_calculation": ["r²SCAN DFPT permittivity and Born charges with their ground state (12 atoms, 108 k-points, 108-point k-mesh for the density and further k-points of its own for the field's response): 21 s on 16 vCPUs (AMD EPYC).", "r²SCAN-based global hybrid single point, 2 runs (12 atoms, 5×5×5 k-mesh): 26 to 29 s each on 16 vCPUs (AMD EPYC).", "r²SCAN-based global hybrid single point with band energies (12 atoms, 5×5×5 k-mesh, bands at 2 k-points): 61 s on 16 vCPUs (Intel Xeon).", "r²SCAN+SOC single point with band energies (12 atoms, 54 k-points, with a search for the band edges over many further k-points): 20 s on 16 vCPUs (Intel Xeon).", "r²SCAN-based global hybrid+SOC single point (12 atoms, 5×5×5 k-mesh): 2.6 min on 32 vCPUs (AMD EPYC).", "r²SCAN-based global hybrid+SOC single point with band energies (12 atoms, 5×5×5 k-mesh, bands at 1 k-point): 3.6 min on 32 vCPUs (AMD EPYC).", "Together these used 4.0 vCPU-hours."]}}